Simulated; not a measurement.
{"formula": "K4PdP2S8", "space_group": "P-1", "property": "dielectric response", "method": {"name": "r²SCAN perturbation theory for the field, and r²SCAN+rVV10 finite displacements for the vibrations, at 0 K", "program": "dft", "known_error": "In our tests against measurements, in r²SCAN, electronic permittivities under 5, in transition metals' compounds, were typically 10% off (4 crystals), and static ones under 20 were 4% off (85, mostly measured at room temperature)."}, "notes": ["The indices and the reflectance, at normal incidence, hold well below the gap and above the vibrations, and the polarisability is by Clausius and Mossotti's relation. A single permittivity is a mean over directions, and the single index and the reflectance follow from the mean electronic permittivity. The principal indices are listed lowest first, and the birefringence is their spread.", "Tensors have x along a and y in the plane of a and b, and a Born tensor is that of the atom at its site's listed position, with a row for each direction of the field. An element's sites are numbered in the structure's order.", "The listed frequencies are harmonic, at Γ and transverse, with each degenerate set given once. Stability away from Γ wasn't calculated.", "The remaining notes are on the crystal's structure and ground state.", "The gap in r²SCAN+rVV10 is typically 20 to 30% too narrow, by our tests."], "structure": {"cell": {"a": 6.335, "b": 6.812, "c": 8.939, "alpha": 88.46, "beta": 81.84, "gamma": 84.4}, "sites": [["K", "2i", 0.2486, 0.7848, 0.5289], ["K", "2i", 0.2962, 0.3341, 0.1409], ["Pd", "1a", 0, 0, 0], ["P", "2i", 0.1728, 0.2719, 0.7371], ["S", "2i", 0.1369, 0.8074, 0.1923], ["S", "2i", 0.2177, 0.533, 0.8214], ["S", "2i", 0.2446, 0.2629, 0.5098], ["S", "2i", 0.3289, 0.041, 0.8492]], "relaxed_in": "r²SCAN+rVV10", "starting_structure": "a calculated one from the Materials Project"}, "values": {"static_permittivity": 7.1, "electronic_permittivity": 3.98, "ionic_permittivity": 3.12, "refractive_index": 1.99, "principal_refractive_indices": [1.884, 1.916, 2.172], "birefringence": 0.289, "reflectance_below_the_gap": 0.11, "electronic_polarisability_Å3_per_formula_unit": 45.2, "static_permittivity_tensor": [[6.37, 0.53, -1.22], [0.53, 7.16, -0.59], [-1.22, -0.59, 7.77]], "electronic_permittivity_tensor": [[3.68, 0.22, -0.29], [0.22, 3.99, -0.44], [-0.29, -0.44, 4.28]], "born_charges_e": [{"site": "K1", "mean": 1.19, "tensor": [[1.11, 0.03, -0.03], [0.01, 1.18, -0.16], [0.04, 0.07, 1.3]]}, {"site": "K2", "mean": 1.26, "tensor": [[1.31, -0.12, 0.12], [-0.05, 1.25, 0.15], [0.09, -0.03, 1.24]]}, {"site": "Pd", "mean": 0.19, "tensor": [[-0.09, 0.03, -0.48], [0.02, 0.02, -0.52], [-0.22, -0.28, 0.63]]}, {"site": "P", "mean": 2.67, "tensor": [[1.35, 0.6, -0.41], [0.66, 3.12, -0.46], [-0.4, -0.65, 3.53]]}, {"site": "S1", "mean": -1.08, "tensor": [[-0.85, -0.22, 0.25], [-0.06, -1.11, 0.39], [-0.21, 0.45, -1.27]]}, {"site": "S2", "mean": -1.41, "tensor": [[-1.04, -0.45, -0.17], [-0.42, -2.08, -0.39], [-0.09, 0.02, -1.13]]}, {"site": "S3", "mean": -1.6, "tensor": [[-0.83, -0.07, 0.31], [-0.13, -1.05, 0.21], [0.18, 0.06, -2.92]]}, {"site": "S4", "mean": -1.13, "tensor": [[-1.01, 0.21, 0.18], [-0.03, -1.31, 0.52], [0.5, 0.23, -1.07]]}], "infrared_active_frequencies_cm-1": [49, 60, 84, 97, 108, 115, 127, 132, 147, 157, 183, 207, 255, 256, 274, 300, 318, 413, 501, 557, 596], "permittivity_that_each_adds": [0.6, 0.17, 0.18, 0.46, 0.07, 0.38, 0.11, 0.27, 0.04, 0.16, 0.02, 0.03, 0.02, 0.02, 0.05, 0.14, 0.02, 0.01, 0.04, 0.2, 0.12], "other_optical_frequencies_cm-1": [42, 59, 79, 85, 92, 100, 125, 129, 133, 143, 167, 189, 237, 251, 259, 292, 334, 416, 496, 569, 599], "highest_polar_longitudinal_frequency_cm-1": 625}, "ground_state": {"method": "r²SCAN+rVV10", "program": "dft", "energy_above_hull_meV_per_atom": 0, "magnetic_order": "none"}, "notes_on_the_results": {"notes": ["Of the 3.12 that the ions add to the mean permittivity, 0.60 comes from the vibration at 49 cm⁻¹ (kinetic energy 48% K, 33% S and 18% Pd), 0.46 from that at 97 cm⁻¹ (66% K, 20% S and 11% Pd) and 0.38 from that at 115 cm⁻¹ (63% K, 20% S and 16% Pd). The polar vibrations' mean frequency, weighted by what each adds and taken over inverse squares, is 84 cm⁻¹.", "The lowest optical vibration's kinetic energy is 48% S and 48% K, and the highest one's 64% P and 36% S.", "The structure's symmetry forbids piezoelectricity."]}, "run_times": {"this_property": ["r²SCAN+rVV10 finite-difference Γ-point phonons with their ground state (15 atoms, 40 k-points): 2.7 min on 16 vCPUs (AMD EPYC).", "r²SCAN DFPT permittivity and Born charges with their ground state (15 atoms, 40 k-points, further k-points of its own for the field's response): 27 s on 16 vCPUs (AMD EPYC).", "Together these used 51 vCPU-minutes."]}}